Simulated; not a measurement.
{"formula": "La6Bi3Te2Se", "space_group": "C2/m", "property": "electric field gradients and quadrupole couplings", "method": {"name": "r²SCAN+rVV10", "program": "dft", "known_error": "In our tests on 74 crystals, 83 quadrupole couplings of various elements lay typically 10% from the measured ones, and within 25% four times in five, though small ones can be far off."}, "notes": ["The gradients are for atoms at rest. Vzz is the tensor's principal value of largest size. A coupling is the size of eQVzz/h, for the isotope's tabulated quadrupole moment Q (Stone, IAEA, INDC(NDS)-0833, 2021, and for Bi arXiv:2503.19488). A site's number counts its element's sites in the structure's order. The gradients are calculated with harder PAW data than usual, which can change the gradients at elements other than Bi by about a tenth.", "Spin–orbit coupling is left out, which can move the gradients at and beside Bi and Te. In our tests it moved some heavy elements' by next to nothing, and Bi's in Bi₂Se₃ by over half."], "caution": "Some of these results are doubtful; see the notes after them.", "values": {"sites": {"La1": {"Vzz_1e21_V_per_m2": 1.31, "asymmetry": 0.55, "isotope": "139La", "quadrupole_coupling_size_MHz": 6.52, "highest_NQR_line_MHz": 1.35}, "La2": {"Vzz_1e21_V_per_m2": 0.36, "asymmetry": 0.14, "isotope": "139La", "quadrupole_coupling_size_MHz": 1.78, "highest_NQR_line_MHz": 0.381}, "La3": {"Vzz_1e21_V_per_m2": -1.86, "asymmetry": 0.31, "isotope": "139La", "quadrupole_coupling_size_MHz": 9.29, "highest_NQR_line_MHz": 1.97}, "Bi1": {"Vzz_1e21_V_per_m2": -8.12, "asymmetry": 0.44, "Vzz_axis": "towards a neighbouring La", "isotope": "209Bi", "quadrupole_coupling_size_MHz": 82.9, "highest_NQR_line_MHz": 13.6}, "Bi2": {"Vzz_1e21_V_per_m2": 4.48, "asymmetry": 0.55, "Vzz_axis": "at 69° to its shortest bond (to La)", "isotope": "209Bi", "quadrupole_coupling_size_MHz": 45.7, "highest_NQR_line_MHz": 7.43}, "Te": {"Vzz_1e21_V_per_m2": -2.86, "asymmetry": 0.38}, "Se": {"Vzz_1e21_V_per_m2": 1.75, "asymmetry": 0.93}}}, "structure": {"cell": {"a": 19.946, "b": 4.597, "c": 9.151, "beta": 102.85}, "sites": [["La", "4i", 0.1607, 0, 0.5795], ["La", "4i", 0.1657, 0, 0.0848], ["La", "4i", 0.4983, 0, 0.7375], ["Bi", "2a", 0, 0, 0], ["Bi", "4i", 0.3306, 0, 0.6648], ["Te", "4i", 0.3341, 0, 0.1667], ["Se", "2c", 0, 0, 0.5]], "relaxed_in": "r²SCAN+rVV10", "starting_structure": "a calculated one from the Alexandria database"}, "ground_state": {"method": "r²SCAN+rVV10", "program": "dft", "energy_above_hull_meV_per_atom": 22, "magnetic_order": "none"}, "notes_on_the_results": {"notes": ["At Bi2, a coarser mesh of k-points changes the gradient by 7%.", "By Löwdin's projections, Bi1's p orbital along the axis of Vzz holds 1.28 electrons, and the two across it 1.29 each on average; Bi2's p orbital along the axis of Vzz holds 1.28 electrons, and the two across it 1.28 each on average. These counts move charge from anions to cations, so they compare only between sites with like neighbours, and to about 0.03 electron. In our tests an imbalance of under 0.2 electron followed the gradient poorly.", "At La1, La2, La3, Te and Se, a coarser mesh of k-points may change the gradient by up to a quarter, or by 0.04 × 10²¹ V/m² where it is small.", "Where the asymmetry is near 1, Vzz's sign and axis say little."]}, "run_times": {"this_property": ["r²SCAN+rVV10 single point with electric field gradients, 2 runs (12 atoms, 800 eV cutoff): 79 s (240 k-points) and 2.1 min (576 k-points) on 16 vCPUs (AMD EPYC).", "r²SCAN+rVV10 single point (12 atoms, 240 k-points): 48 s on 16 vCPUs (AMD EPYC).", "Together these used 67 vCPU-minutes."]}}